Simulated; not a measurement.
{"formula": "Ba3Zn3Ga", "space_group": "C2/m", "property": "orbital make-up of the electronic states", "method": {"name": "r²SCAN, with Löwdin's projections of the states", "program": "our DFT code", "known_error": "In our tests on 61 crystals, our DFT code and VASP agreed within 0.05 eV on a centre and 1 point on a share nine times in ten, but another choice of orbitals often changes a share by 10 to 60% of itself, and typically moves a centre by 0.1 eV, or by 0.3 for an early metal's d and 0.7 for a metal's p."}, "notes": ["Our DFT code projects the states on free atoms' orbitals, made orthogonal by Löwdin's method, and our own script averages over energy, so counts and shares are approximate.", "A shell's centre is the mean energy of the middle 80% of its filled states, over all its element's atoms, and its marks are the means around their 10% and 90% points. Its count includes its share of the bonds, so a formally empty shell has one too.", "In our tests against measurement (in arXiv:1505.05245 and arXiv:2007.11150), r²SCAN put the d states of Zn and Cd 1.6 to 3.2 eV too high.", "Energies are from the Fermi level, and states are counted down to −17 eV. A shell may have gaps between its marks, so its centre is a mean and needn't be a level. Weight in a distant band can pull a mark far out, and the centre too.", "Densities of states are of both spins, and are converged to about 5%, except beside narrow peaks and in dips. Those at the Fermi level are averaged over about 0.1 eV, so beside a steep edge they take in its tail.", "The rest of the states lies in shells that aren't named, such as most elements' outer s, or in no orbital, as between the atoms. Most metals' empty p shells aren't projected on, so their neighbours' counts and shares take in part of that weight.", "The empty d shell of Ba is projected on for the shares, and not for the counts.", "The d shell of Ba is wide enough to take in part of the neighbours' states, so its weight at the Fermi level can be too high.", "These states are calculated without spin–orbit coupling, which would split Ba 5p."], "structure": {"cell": {"a": 12.541, "b": 4.513, "c": 16.541, "beta": 108.28}, "sites": [["Ba", "4i", 0.0223, 0, 0.3931], ["Ba", "4i", 0.1009, 0, 0.9225], ["Ba", "4i", 0.2603, 0, 0.2404], ["Zn", "4i", 0.3104, 0, 0.4653], ["Zn", "4i", 0.402, 0, 0.9159], ["Zn", "4i", 0.4409, 0, 0.7636], ["Ga", "4i", 0.2677, 0, 0.6104]], "relaxed_in": "r²SCAN", "starting_structure": "a calculated one from the Alexandria database"}, "values": {"filled_shells": {"Ba 5p": {"electrons_per_atom": 6.0, "centre_eV": -14.2, "lower_mark_eV": -14.5, "upper_mark_eV": -13.9}, "Zn 3d": {"electrons_per_atom": 10.0, "centre_eV": -7.27, "lower_mark_eV": -7.5, "upper_mark_eV": -7.1}, "Ga 4s": {"electrons_per_atom": 1.7, "centre_eV": -5.87, "lower_mark_eV": -7.9, "upper_mark_eV": -2.2}, "Ga 4p": {"electrons_per_atom": 3.5, "centre_eV": -1.74, "lower_mark_eV": -5.7, "upper_mark_eV": -0.3}}, "states_at_the_fermi_level_per_eV_per_atom": 0.66, "mean_states_per_eV_per_atom_in_ranges_from_the_fermi_level": {"−1.5 to 0 eV": 0.63, "−0.3 to 0 eV": 0.75, "0 to 0.3 eV": 0.81, "0 to 1.5 eV": 0.85}, "shares_at_the_fermi_level_percent": {"Ba 5d": 57, "Ga 4p": 16, "Ga 4s": 1, "the rest": 27}, "states_at_the_fermi_level_per_eV_per_atom_of_its_element": {"Ba 5d": 0.88, "Zn 3d": 0.008, "Ga 4s": 0.025, "Ga 4p": 0.72}}, "ground_state": {"method": "r²SCAN", "program": "our DFT code", "energy_above_hull_meV_per_atom": 44, "magnetic_order": "none"}, "notes_on_the_results": {"notes": ["Within 1.5 eV of the Fermi level the density of states, per eV and atom and averaged over about 0.1 eV, is highest (1.15) at +0.95 eV. Within 1.5 eV of the Fermi level it is lowest (0.33) at the lower end of that range."]}, "run_times": {"this_property": ["Our DFT code, r²SCAN single point with density of states, 2 runs (14 atoms, 9×9×9 k-mesh, 16×16×16 k-mesh for the density of states): 6.5 to 6.7 min each on 16 vCPUs (AMD EPYC).", "Of these, the runs added for the analysis of the shells (methods run: r²SCAN) used 1.7 vCPU-hours.", "Of these, the runs added for the analysis of the Fermi level (methods run: r²SCAN) used 1.8 vCPU-hours.", "A calculation may also rest on runs that weren't added for it."]}}